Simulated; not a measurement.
{"formula": "BaPd4Sn2", "space_group": "I4/mcm", "property": "Bader charges", "method": {"name": "r²SCAN, with Bader's analysis of the density", "program": "our DFT code", "known_error": "In our tests on over 100 crystals, our DFT code's and VASP's mean charges of an element differed by 0.01 e in the median, and by about 0.3 e at most, in perchlorates, where our DFT code's match a calculation with all the electrons."}, "notes": ["A Bader charge is not an oxidation state: in a salt it's usually smaller, and in an alloy it also counts how the atoms share the space.", "Our own script averages the atoms' charges, and gives any maximum of the density on a bond between two like atoms of a non-metal or metalloid to those atoms.", "Electrons between the atoms, as in an electride, count as an atom's unless the density has a maximum there.", "The values leave out spin–orbit coupling."], "values": {"mean_charges_e": {"Ba": 1.27, "Pd": -0.53, "Sn": 0.42}, "mean_basin_volumes_Å3": {"Ba": 25.8, "Pd": 19.5, "Sn": 21.4}}, "structure": {"cell": {"a": 8.358, "c": 8.395}, "sites": [["Ba", "4a", 0, 0, 0.25], ["Pd", "16l", 0.1456, 0.6456, 0.1632], ["Sn", "8h", 0.3498, 0.8498, 0]], "relaxed_in": "r²SCAN", "starting_structure": "a calculated one from the Alexandria database"}, "ground_state": {"method": "r²SCAN", "program": "our DFT code", "energy_above_hull_meV_per_atom": 0, "magnetic_order": "none"}, "run_times": {"this_property": ["Our DFT code, r²SCAN single point with Bader charges (14 atoms, 7×7×7 k-mesh): 41 s on 4 vCPUs (AMD EPYC)."]}}